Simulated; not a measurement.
{"formula": "Zr4AgSi4", "space_group": "C2/m", "property": "electric field gradients and quadrupole couplings", "method": {"name": "r²SCAN", "program": "dft", "known_error": "In our tests on 74 crystals, 83 quadrupole couplings of various elements lay typically 10% from the measured ones, and within 25% four times in five, though small ones can be far off."}, "notes": ["The gradients are for atoms at rest. Vzz is the tensor's principal value of largest size. A coupling is the size of eQVzz/h, for the isotope's tabulated quadrupole moment Q (Stone, IAEA, INDC(NDS)-0833, 2021). A site's number counts its element's sites in the structure's order."], "caution": "Some of these results are doubtful; see the notes after them.", "structure": {"cell": {"a": 9.887, "b": 3.866, "c": 8.883, "beta": 110.61}, "sites": [["Zr", "4i", 0.1064, 0, 0.3835], ["Zr", "4i", 0.2457, 0, 0.8377], ["Ag", "2a", 0, 0, 0], ["Si", "4i", 0.384, 0, 0.3884], ["Si", "4i", 0.4576, 0, 0.1597]], "relaxed_in": "r²SCAN", "starting_structure": "a calculated one from the Open Quantum Materials Database"}, "values": {"sites": {"Zr1": {"Vzz_1e21_V_per_m2": -3.31, "asymmetry": 0.49, "Vzz_axis": "at 23° to its shortest bond (to Si)", "isotope": "91Zr", "quadrupole_coupling_size_MHz": 14.1, "highest_NQR_line_MHz": 4.05}, "Zr2": {"Vzz_1e21_V_per_m2": -1.48, "asymmetry": 0.39, "Vzz_axis": "at 63° to its shortest bond (to Si)", "isotope": "91Zr", "quadrupole_coupling_size_MHz": 6.3, "highest_NQR_line_MHz": 1.84}, "Ag": {"Vzz_1e21_V_per_m2": -4.02, "asymmetry": 0.03}, "Si1": {"Vzz_1e21_V_per_m2": -1.61, "asymmetry": 0.28}, "Si2": {"Vzz_1e21_V_per_m2": 3.9, "asymmetry": 0.42}}}, "ground_state": {"method": "r²SCAN", "program": "dft", "energy_above_hull_meV_per_atom": 60, "magnetic_order": "none"}, "notes_on_the_results": {"notes": ["At Ag, Si1 and Si2, a coarser mesh of k-points may change the gradient by up to a quarter, or by 0.04 × 10²¹ V/m² where it is small."]}, "run_times": {"this_property": ["r²SCAN single point with electric field gradients, 2 runs (9 atoms): 9 s (1,296 k-points) and 19 s (2,904 k-points) on 16 vCPUs (AMD EPYC)."]}}